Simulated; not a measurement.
{"formula": "K3Ba2NpSe6", "space_group": "C2/m", "property": "altermagnetism and spin splitting", "method": {"name": "r²SCAN+rVV10", "program": "dft", "known_error": "Its classing of a given order agreed with a second analysis for all 137 antiferromagnets in our tests, so it is as sure as the calculated order and structure."}, "notes": ["These values belong to the calculated collinear order, which may well not be the real one, and another order would have others.", "The values leave out spin–orbit coupling.", "The remaining notes are on the crystal's structure and ground state.", "A partly filled 5f shell has several states in r²SCAN, and a calculation can end in one that is up to 0.1 eV per atom above the lowest, with another gap and another ranking of the magnetic orders.", "The moments on neptunium are the spins alone, without the orbital moment, which opposes the spin and is usually as large or larger. The real moments on neptunium, and their order, may be quite different, or they may vanish.", "r²SCAN puts the filled 5f levels of neptunium too high and the empty ones too low, so the real gap may be much wider than r²SCAN's.", "With spin–orbit coupling a gap in r²SCAN+rVV10 is usually too narrow, so it needn't be nearer the real one than the gap without.", "r²SCAN+rVV10 can choose the wrong magnetic order, or give one to a crystal that really has none."], "caution": "The crystal's structure or ground state is in some doubt; see the notes after the results.", "structure": {"cell": {"a": 7.847, "b": 13.568, "c": 7.95, "beta": 109.48}, "sites": [["K", "2a", 0, 0, 0], ["K", "4g", 0, 0.3273, 0], ["Ba", "4h", 0, 0.1665, 0.5], ["Np", "2d", 0, 0.5, 0.5], ["Se", "4i", 0.2864, 0, 0.7159], ["Se", "8j", 0.2188, 0.3543, 0.7189]], "relaxed_in": "r²SCAN+rVV10", "starting_structure": "a calculated one from the Alexandria database"}, "values": {"is_altermagnet": false, "largest_spin_moment_within_a_sphere_μB": 2.66}, "ground_state": {"method": "r²SCAN+rVV10", "program": "dft", "energy_above_hull_meV_per_atom": 42, "magnetic_order": "antiferromagnetic"}, "notes_on_the_results": {"notes": ["In the calculated order, spins are opposed in 2/3 of the Np–Np pairs at 7.84 Å and in none at 7.95 Å. The real crystal's pattern can be another.", "It isn't an altermagnet, since a translation takes one spin's atoms to the other's, which makes the two spins' bands the same at every k-point. None of the orders that were searched is one.", "The remaining notes are on the crystal's structure and ground state.", "The ground state's band edges weren't searched for again with spin–orbit coupling, so its gap with that may be too wide."]}}